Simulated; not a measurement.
{"material": "amorphous SiO₂/largely crystalline HfO₂ with an oxide layer of Be, at 3.6×10¹⁴ cations/cm²", "family": "thinner and thicker dipole layers between amorphous silica and largely crystalline hafnia", "design": {"dopant": "Be", "codopant": null, "share": 50, "cations": 4}, "added_cations_1e14_per_cm2": {"Be": 3.63}, "method": "Learned potentials made this structure. NEP89 quenched the two films, and PET-MAD relaxed them, and then, with every mass set to 25 u, melted the middle of the stack at 5000 K, held it at 3200 K for 4.5 ps, cooled it to 1400 K in 9 ps and then to 100 K, and relaxed it. r²SCAN at 500 eV (PAW, Γ point, dipole correction) then relaxed it for up to 12 steps, towards 0.12 eV/Å. Atoms tagged 0 stayed where the potentials put them, and those tagged 2 moved as one body. The undoped stacks' and crystalline oxides' values were calculated beforehand in the DFT code, with the same PAW files. A threshold shift is the vacuum step of a blank, which is the same stack with a layer of HfO₂, less this stack's. The blank's layer has as many cations as this one. What HSE06 adds to the blank is taken from a blank with eight. No cell was tested for whether bonds still join the silica to the hafnia.", "check_against_measurements": "At this dose the method failed its check. With La, Al and Y, mean shifts from the blank were 0.165 V off, where predicting no shift gives 0.166, though the three came out in the measured order. From the stack with no layer, which wasn't the check's zero, they were 0.05 V off. The measured values were interpolated or scaled from other doses, and the other elements and quantities are unchecked at this one. No measured shift was compared for Be.", "limits": "There is no silicon channel, gate metal or fixed charge, and the layer was put at the interface by hand. The potentials have no explicit long-range electrostatics. PET-MAD's energies favour large dipoles more than r²SCAN's do, so it probably exaggerates differences between layers. The slab's free faces can set its gap. The melt's height is fixed by an assumed volume for each oxide, which the added thickness mostly repeats.", "note": "This is one small glass. Its step scatters from glass to glass by 0.6 to 1.2 V, depending on the layer, so only the mean of many is a prediction. A state's shares are as the DFT code divides it among the atoms, and another division would give other shares.", "zero_of_the_shifts": "The blank only adds HfO₂ to HfO₂, which should shift nothing, yet its vacuum step lies 0.21 ± 0.05 V from that of the stack with no layer, for an unknown cause. So the zero of these shifts is unsure by about that much, and those from the blank were mostly more negative than the measured ones.", "threshold_shift_of_all_cells_V": {"mean": 0.007, "standard_error": 0.064, "cells": 128, "mean_from_the_stack_with_no_layer": 0.22}, "r2SCAN": {"vacuum_step_hafnia_less_silica_eV": -1.984, "slab_gap_eV": 4.105, "highest_filled_state_shares": {"O": 0.94, "Si": 0.02, "Hf": 0.02, "Be": 0.01}, "lowest_empty_state_shares": {"O": 0.37, "Si": 0.0, "Hf": 0.63, "Be": 0.0}, "threshold_shift_V": 0.613, "largest_force_left_eV_per_angstrom": 0.114, "dopants": {"Be": {"effective_coordination_number": 3.4, "oxygen_bond_angstrom": 1.588, "share_of_its_oxygens_on_Si": 0.46, "share_of_its_oxygens_on_Hf": 0.69}}, "Si_O_Si_bridges": 43, "oxygens_on_one_Si": 10, "O_O_bonds": 0}, "structure_from_the_learned_potentials": {"cell_angstrom": [10.5, 10.5, 27.0], "elements": "O O O O O O O O O Si O O Si Si O Si Si Si O O O O O O O Si O O O O O Si O O O O O O O O O O Si Si Si O Si O O O Si O O O Si Si O O Si Si Si O Si O Si Si O O Si O Si Si O Hf O O O O O O O Hf Hf O O O Hf Hf O Hf O O O Hf Hf O Hf O O O Hf O O O O O O Hf O O O O Hf O O Hf O Hf Hf O O O O Hf O Hf O O O O O Hf O Hf Hf O Hf Hf O Hf O Hf O O O Be O Be O Be O Be", "tags": "10010001001010111010110111011000110111100011001000000010111011111011000022212112122111212112221111111212121121222111112212211211122222122122212211111111", "positions_angstrom": [[4.365, 2.983, 8.924], [7.977, 2.748, 6.918], [0.426, 9.484, 7.5], [1.086, 3.666, 14.748], [2.584, 2.646, 5.79], [4.185, 0.449, 6.251], [9.515, 9.741, 5.313], [1.946, 5.751, 10.074], [2.039, 4.202, 7.816], [7.746, 1.691, 8.113], [0.202, 9.654, 12.132], [6.371, 1.012, 7.656], [3.18, 1.842, 9.185], [0.568, 9.525, 5.873], [7.938, 6.731, 15.514], [5.082, 4.412, 9.362], [1.125, 5.789, 11.48], [9.56, 9.828, 8.288], [6.565, 10.22, 10.162], [1.297, 8.131, 5.376], [8.576, 5.954, 10.26], [4.02, 0.583, 9.784], [8.597, 4.931, 5.676], [8.522, 8.166, 11.702], [7.438, 2.114, 9.673], [1.484, 2.901, 11.626], [0.085, 3.268, 6.288], [8.984, 5.969, 13.066], [5.085, 4.454, 11.011], [8.351, 9.051, 7.532], [9.152, 0.88, 8.118], [5.559, 10.349, 6.909], [2.757, 3.03, 12.606], [0.317, 7.171, 11.222], [2.138, 6.81, 7.552], [6.665, 6.4, 11.828], [9.838, 9.229, 9.731], [6.338, 1.312, 12.175], [0.577, 4.251, 11.521], [9.245, 4.48, 8.26], [2.243, 1.184, 7.942], [7.773, 6.522, 7.627], [8.258, 6.554, 11.771], [4.478, 8.361, 12.215], [9.147, 3.828, 6.752], [1.614, 5.299, 5.493], [8.437, 1.327, 14.919], [8.038, 7.598, 5.29], [1.598, 0.23, 5.54], [6.657, 4.666, 8.887], [1.607, 3.85, 6.298], [4.051, 5.562, 8.81], [10.165, 6.702, 6.656], [6.602, 9.758, 5.769], [7.244, 1.012, 10.876], [1.216, 6.734, 6.217], [2.063, 2.418, 10.191], [3.035, 8.53, 12.99], [5.066, 9.846, 9.671], [2.69, 1.112, 6.373], [5.447, 5.461, 12.213], [1.574, 9.418, 15.1], [9.998, 8.55, 11.176], [4.493, 8.686, 10.644], [9.971, 0.576, 12.394], [8.066, 5.465, 8.808], [5.655, 4.804, 13.681], [8.751, 0.722, 11.365], [8.619, 6.443, 6.254], [5.19, 9.317, 8.141], [2.451, 5.576, 8.564], [8.099, 9.102, 5.92], [5.496, 3.946, 19.892], [4.027, 7.447, 21.28], [2.731, 2.2, 21.655], [4.258, 5.521, 17.622], [5.173, 9.196, 21.705], [4.326, 6.686, 12.331], [6.357, 4.098, 16.008], [8.026, 3.948, 19.702], [5.506, 7.385, 16.531], [6.613, 5.696, 20.183], [1.362, 2.2, 20.18], [1.438, 2.174, 18.137], [9.086, 8.989, 17.028], [7.05, 5.747, 18.117], [1.363, 9.198, 20.177], [1.664, 5.55, 15.268], [10.424, 2.196, 21.706], [2.776, 0.507, 17.517], [3.427, 6.516, 14.781], [2.732, 9.201, 21.652], [2.73, 5.703, 21.653], [4.026, 0.446, 21.282], [7.653, 3.924, 17.506], [4.116, 1.99, 17.686], [3.295, 3.755, 17.666], [9.39, 0.539, 13.898], [0.04, 6.756, 15.237], [3.564, 4.095, 15.6], [5.7, 0.468, 13.837], [2.776, 7.448, 19.695], [1.349, 9.445, 18.039], [5.171, 5.696, 21.705], [7.192, 0.322, 15.432], [7.981, 5.699, 21.659], [7.103, 2.052, 18.033], [3.135, 2.421, 14.418], [0.246, 3.949, 19.893], [6.709, 9.285, 18.056], [0.247, 7.449, 19.892], [10.425, 9.198, 21.705], [9.277, 7.448, 21.285], [7.784, 2.651, 14.364], [9.392, 4.062, 16.794], [5.082, 5.607, 15.589], [9.328, 1.389, 16.324], [0.564, 8.481, 16.403], [4.025, 3.946, 21.283], [8.026, 0.448, 19.7], [2.016, 7.105, 16.895], [7.983, 2.2, 21.66], [8.028, 7.447, 19.701], [0.443, 2.857, 16.462], [1.496, 4.557, 17.138], [6.614, 2.198, 20.185], [3.978, 9.463, 17.304], [5.161, 2.314, 14.465], [2.024, 1.5, 15.85], [2.776, 0.449, 19.696], [5.498, 0.448, 19.893], [9.279, 0.447, 21.284], [0.248, 0.448, 19.889], [1.362, 5.7, 20.179], [3.746, 7.588, 17.715], [5.173, 2.197, 21.71], [6.614, 9.198, 20.182], [7.954, 0.222, 17.547], [5.5, 7.447, 19.892], [9.276, 3.948, 21.286], [7.982, 9.201, 21.658], [7.456, 7.506, 17.202], [2.774, 3.948, 19.698], [10.424, 5.698, 21.707], [1.817, 5.978, 12.952], [6.374, 3.35, 14.562], [0.536, 1.746, 12.243], [9.105, 6.429, 14.534], [5.606, 9.097, 13.068], [3.005, 6.914, 13.307], [3.654, 0.377, 13.989], [2.663, 9.641, 14.047]]}, "structure_after_r2SCAN": {"cell_angstrom": [10.5, 10.5, 27.0], "elements": "O O O O O O O O O Si O O Si Si O Si Si Si O O O O O O O Si O O O O O Si O O O O O O O O O O Si Si Si O Si O O O Si O O O Si Si O O Si Si Si O Si O Si Si O O Si O Si Si O Hf O O O O O O O Hf Hf O O O Hf Hf O Hf O O O Hf Hf O Hf O O O Hf O O O O O O Hf O O O O Hf O O Hf O Hf Hf O O O O Hf O Hf O O O O O Hf O Hf Hf O Hf Hf O Hf O Hf O O O Be O Be O Be O Be", "tags": "10010001001010111010110111011000110111100011001000000010111011111011000022212112122111212112221111111212121121222111112212211211122222122122212211111111", "positions_angstrom": [[4.357, 2.984, 8.89], [7.977, 2.748, 6.918], [0.426, 9.484, 7.5], [0.787, 3.794, 14.591], [2.584, 2.646, 5.79], [4.185, 0.449, 6.251], [9.515, 9.741, 5.313], [1.914, 5.776, 10.061], [2.039, 4.202, 7.816], [7.746, 1.691, 8.113], [0.062, 9.677, 12.196], [6.371, 1.012, 7.656], [3.166, 1.861, 9.168], [0.568, 9.525, 5.873], [7.588, 6.728, 15.409], [5.08, 4.406, 9.335], [1.002, 5.808, 11.403], [9.56, 9.828, 8.288], [6.51, 10.21, 10.174], [1.297, 8.131, 5.376], [8.527, 5.976, 10.257], [4.001, 0.612, 9.796], [8.597, 4.931, 5.676], [8.422, 8.195, 11.674], [7.389, 2.134, 9.652], [1.369, 2.959, 11.521], [0.085, 3.268, 6.288], [8.745, 5.959, 13.026], [5.03, 4.451, 10.98], [8.351, 9.051, 7.532], [9.152, 0.88, 8.118], [5.559, 10.349, 6.909], [2.614, 3.206, 12.507], [0.227, 7.207, 11.17], [2.138, 6.81, 7.552], [6.5, 6.499, 11.701], [9.818, 9.275, 9.748], [6.245, 1.355, 12.124], [0.422, 4.28, 11.388], [9.245, 4.48, 8.26], [2.243, 1.184, 7.942], [7.773, 6.522, 7.627], [8.104, 6.595, 11.722], [4.294, 8.391, 12.14], [9.147, 3.828, 6.752], [1.614, 5.299, 5.493], [8.185, 1.462, 14.798], [8.038, 7.598, 5.29], [1.598, 0.23, 5.54], [6.657, 4.666, 8.887], [1.607, 3.85, 6.298], [4.051, 5.562, 8.81], [10.165, 6.702, 6.656], [6.602, 9.758, 5.769], [7.169, 1.031, 10.844], [1.216, 6.734, 6.217], [2.017, 2.449, 10.132], [2.828, 8.563, 12.87], [5.017, 9.854, 9.655], [2.69, 1.112, 6.373], [5.317, 5.527, 12.134], [1.332, 9.482, 14.961], [9.909, 8.583, 11.187], [4.375, 8.686, 10.571], [9.875, 0.638, 12.367], [8.066, 5.465, 8.808], [5.494, 4.895, 13.61], [8.679, 0.75, 11.318], [8.619, 6.443, 6.254], [5.19, 9.317, 8.141], [2.451, 5.576, 8.564], [8.099, 9.102, 5.92], [5.136, 4.039, 19.707], [3.667, 7.539, 21.095], [2.371, 2.292, 21.47], [3.954, 5.613, 17.495], [4.813, 9.289, 21.52], [4.157, 6.714, 12.279], [6.005, 4.116, 15.918], [7.666, 4.04, 19.517], [5.205, 7.5, 16.414], [6.253, 5.789, 19.998], [1.002, 2.292, 19.995], [1.108, 2.269, 17.962], [8.764, 9.064, 16.86], [6.706, 5.821, 17.947], [1.003, 9.291, 19.992], [1.389, 5.655, 15.126], [10.064, 2.289, 21.521], [2.421, 0.59, 17.331], [3.192, 6.639, 14.733], [2.372, 9.294, 21.467], [2.37, 5.795, 21.469], [3.666, 0.539, 21.097], [7.359, 4.006, 17.346], [3.783, 2.057, 17.502], [2.996, 3.839, 17.498], [9.243, 0.725, 13.846], [-0.28, 6.833, 15.118], [3.285, 4.191, 15.451], [5.442, 0.546, 13.723], [2.416, 7.541, 19.51], [0.983, 9.554, 17.863], [4.811, 5.788, 21.52], [6.943, 0.425, 15.253], [7.621, 5.792, 21.474], [6.779, 2.143, 17.871], [2.889, 2.499, 14.294], [-0.114, 4.042, 19.708], [6.387, 9.391, 17.884], [-0.113, 7.541, 19.707], [10.065, 9.291, 21.52], [8.917, 7.54, 21.1], [7.55, 2.805, 14.283], [9.1, 4.196, 16.655], [4.854, 5.701, 15.496], [9.022, 1.51, 16.236], [0.246, 8.574, 16.225], [3.665, 4.038, 21.098], [7.667, 0.541, 19.516], [1.665, 7.199, 16.763], [7.623, 2.292, 21.475], [7.668, 7.54, 19.516], [0.137, 2.982, 16.285], [1.203, 4.648, 16.983], [6.254, 2.291, 20.0], [3.648, 9.555, 17.21], [4.911, 2.391, 14.31], [1.698, 1.605, 15.673], [2.416, 0.541, 19.511], [5.138, 0.541, 19.708], [8.919, 0.539, 21.099], [-0.112, 0.541, 19.704], [1.002, 5.792, 19.994], [3.417, 7.668, 17.541], [4.813, 2.29, 21.525], [6.254, 9.29, 19.997], [7.638, 0.319, 17.39], [5.14, 7.54, 19.707], [8.916, 4.04, 21.102], [7.622, 9.293, 21.473], [7.144, 7.599, 17.072], [2.414, 4.041, 19.514], [10.064, 5.791, 21.522], [1.644, 6.007, 12.896], [6.105, 3.451, 14.439], [0.491, 1.761, 12.17], [8.796, 6.44, 14.48], [5.39, 9.146, 13.016], [2.823, 6.961, 13.239], [3.383, 0.448, 13.85], [2.412, 9.702, 13.89]]}, "run_times": ["melt and quench of 2 cells with the learned potential PET-MAD, 64 runs (152 atoms): 2,042 to 4,110 s each on 4 vCPUs (AMD EPYC, Intel Xeon).", "r²SCAN relaxation, 128 runs (152 atoms): 95 to 919 s each on 16 vCPUs (AMD EPYC, Intel Xeon).", "HSE06 single point, 4 runs (152 atoms): 384 to 696 s each on 16 vCPUs (AMD EPYC, Intel Xeon)."]}